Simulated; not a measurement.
{"fragment": "SiH4", "formula": "SiH4", "face": "tetragonal MoSi₂(112)", "about": "Part of a network of reactions for the thermal atomic layer deposition of MoSi2 on itself. The slab was cut from the crystal at rev-vdW-DF2's lattice (a = 3.215, c = 7.867 Å), and is 8.3 Å thick, with its lowest 57% of atoms held and Si outermost. In rev-vdW-DF2 it had the lowest surface energy of 19 endings of 9 low-index faces that aren't polar, each in its smallest cell, at chemical potentials midway between those of the film's equilibria with its two neighbouring solids. In rev-vdW-DF2's tests of this slab with Cl, CO and an adatom, a finer k-mesh than the energies' moved an energy of adsorption by up to 0.02 eV (1.8%), a wider cell (where the site was the same) by 0.03 eV (2.3%), and more held layers by 0.09 eV (7.4%), where the percentages are of those energies' mean size. Its outer atoms shift off their symmetric places, in patterns that lie within 0.02 eV a cell of one another. The film is taken to be this form of the crystal, though it may grow in another, or be amorphous.", "method": "Plane-wave PAW DFT. rev-vdW-DF2 made the structures and vibrations, from starts that learned potentials proposed, and r²SCAN+rVV10, optB88-vdW and RPBE are single points on those structures. optB88-vdW is close kin to rev-vdW-DF2, so their agreement shows little, and RPBE has no dispersion, so it binds large fragments too weakly. A star marks what is adsorbed. Each fragment is alone in its cell on a clean face, where a film that grows is crowded and rough. Energies are electronic, with no zero-point energy unless they say so. The slab is Mo24Si60, with its lowest 48 atoms held, in a cell of 1.24 nm² by 25 Å, with a dipole correction. Its k-mesh is 2×2 shifted for structures and 3×3 for energies, which are extrapolated from a Gaussian smearing of 0.2 eV. Each energy had a search for lower electronic states. rev-vdW-DF2's also tested for a magnet, and the other methods have spin only where it found one. Free molecules and solids were relaxed in rev-vdW-DF2 too, in cells and meshes of their own, and each method has one cutoff for them and the slab. Atoms count as bonded within 1.22 times the sum of their covalent radii plus 0.1 Å, and hollows of different stacking aren't told apart. Wavenumbers are with the slab held still, so by the reduced mass the stretch of a bond to one of its atoms is too low, by up to about half where that atom is much the lighter.", "search": "The learned potential PET-MAD relaxed 32 starts, which were made by bringing the free molecule down onto the face, so a form that lies behind a barrier isn't among them. It then tried 16 changes to the lowest. Another learned potential relaxed 96 more starts. DFT relaxed 5 of the proposed structures.", "known_errors": ["Against 9 binding energies of H, O and small molecules on Ru, Rh and Ir, derived from measurements, the mean absolute error was 0.33 eV (29% of the mean size) in rev-vdW-DF2, 0.49 (43%) in r²SCAN+rVV10, 0.33 (29%) in optB88-vdW and 0.29 (25%) in RPBE. In rev-vdW-DF2, all of them were too strong. RPBE's error is mostly that of NH₃ and two alkanes, which it binds too weakly or not at all. In rev-vdW-DF2, 7 differences between them of over 0.2 eV (0.61 on average) were 25% off, and 100% had the right sign. So rev-vdW-DF2 missed our pass mark (0.2 eV and 25%, with differences under 50% off and 85% right in sign). Trends between faces are barely tested. No measured case had a halogen, a precursor or a large ligand, or was on Mo or a compound.", "A random 75 early fragments were searched again, about three times as hard and from another seed. In rev-vdW-DF2 that found a state over 0.1 eV lower (3% of a mean formation energy) in 6 of them, by at most 0.8 eV. The larger ones among them had had about 50 to 65 starts on PET-MAD, where later ones have 112."], "adsorption_energy_eV": {"reaction": "SiH4(g) → SiH4*", "rev-vdW-DF2": -0.23, "r²SCAN+rVV10": -0.22, "optB88-vdW": -0.28, "RPBE": 0.1, "range": "0.38 eV, 183% of their mean size (0.06 eV without RPBE)", "signs": "differ, but only by RPBE's"}, "desorption": {"about": "Whole, by detailed balance with an ideal gas, assuming that every collision sticks with no barrier, on 15 sites a nm². It may react sooner. The adsorbate's atoms vibrate harmonically on a rigid slab, with imaginary modes and those under 50 cm⁻¹ raised to that, which understates the entropy of what is loosely bound.", "°C": [200, 300, 400], "rev-vdW-DF2_zero_point_change_on_adsorbing_eV": 0.02, "free_energy_of_adsorption_at_10_Pa_eV": {"rev-vdW-DF2": [0.69, 0.86, 1.04], "r²SCAN+rVV10": [0.69, 0.87, 1.04], "optB88-vdW": [0.64, 0.82, 0.99]}, "log10_rate_constant_per_s": {"rev-vdW-DF2": [11.5, 11.7, 11.8], "r²SCAN+rVV10": [11.5, 11.7, 11.9], "optB88-vdW": [11.0, 11.3, 11.5], "range": [0.5, 0.4, 0.4]}, "unbound_at_this_structure_or_too_weakly_bound_for_a_rate_in": ["RPBE"]}, "in_rev-vdW-DF2": {"bonded": "no bond to the slab", "bonds_to_the_slab_Å": "none, and the nearest contact is 3.03 Å", "own_bonds_Å": {"Si1–H2": 1.49, "Si1–H3": 1.49, "Si1–H4": 1.49, "Si1–H5": 1.49}, "bader_charge_e": -0.02, "bader_charges_e": {"Si1": 2.62, "H2": -0.66, "H3": -0.66, "H4": -0.66, "H5": -0.66}, "work_function_eV": {"clean": 4.58, "with_it": 4.55}, "largest_move_of_a_slab_atom_Å": 0.02, "wavenumbers_cm-1": "36 40 67 79 121 127 871 875 878 937 939 2152 2154 2171 2177", "structure_Å": "Si1 0.00 0.00 3.19; H2 -1.10 -0.57 2.35; H3 1.10 -1.00 3.33; H4 -0.54 0.35 4.54; H5 0.53 1.23 2.53"}, "run_times": ["a search for a fragment's poses with the learned potential PET-MAD (89 atoms): 135 s on 16 vCPUs (AMD EPYC).", "relaxations with a learned potential, and not DFT (89 atoms): 11 s on one shared H100.", "rev-vdW-DF2 relaxation of a slab, 6 runs (84 to 89 atoms): 23 to 196 s each on 16 vCPUs (AMD EPYC).", "rev-vdW-DF2 single point on a slab, with a search for lower electronic states, 3 runs (84 to 89 atoms): 16 to 186 s each on 16 vCPUs (AMD EPYC).", "r²SCAN+rVV10 single point on a slab, with a search for lower electronic states, 2 runs (84 to 89 atoms): 92 to 153 s each on 16 vCPUs (AMD EPYC).", "optB88-vdW single point on a slab, with a search for lower electronic states, 2 runs (84 to 89 atoms): 29 to 31 s each on 16 vCPUs (AMD EPYC).", "RPBE single point on a slab, with a search for lower electronic states, 2 runs (84 to 89 atoms): 22 to 41 s each on 16 vCPUs (AMD EPYC).", "rev-vdW-DF2 force constants of an adsorbate by finite differences in the DFT code (89 atoms): 266 s on 16 vCPUs (AMD EPYC)."]}